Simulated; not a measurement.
{"formula": "ScZrBi", "space_group": "P4/nmm", "property": "relaxed structure and formation energy", "method": {"name": "r²SCAN", "program": "dft", "known_error": "On compounds other than oxides and halides in our tests, it missed measured formation enthalpies by 0.06 eV per atom and volumes by 1.6% on average. Its competing phases and elements may have used any of our builds. Put on one zero, their energies agreed within 0.13 meV per atom in nine of ten, but about one magnetic run in fifty ended in another state."}, "notes": ["A learned potential took the relaxation's first steps, and DFT finished it. No distortion of lower symmetry was looked for, except any that an order of spins or orbitals brings, so the crystal may be unstable against one.", "The values with spin–orbit coupling rest on a further run, with no atom moved. All the others leave it out. In our tests on four compounds of Pb, formation energies lay 0.12 eV per atom below measured enthalpies on average without the coupling, and 0.03 below with it.", "The hull is built from a list of measured and predicted phases of these elements, in the same method. Most of those were relaxed by a learned potential and then loosely by DFT, which in a few left the potential's cell as it was.", "In our tests the cohesive energies of 22 transition metals missed by 0.4 eV per atom on average, and a compound carries its elements' errors in proportion.", "Without spin–orbit coupling, which lowers free atoms of Tl, Pb, Bi and Po, the cohesive energy is too high.", "The states at the Fermi level are averaged over about 0.1 eV."], "values": {"formation_energy_eV_per_atom": -0.583, "energy_above_hull_meV_per_atom": 4, "cohesive_energy_eV_per_atom": 4.58, "band_gap_eV": 0.0, "states_at_fermi_level_per_eV_per_atom": 0.87, "unenhanced_sommerfeld_coefficient_mJ_per_K2_per_mol_of_atoms": 2.05, "density_g_per_cm3": 7.82, "volume_Å3_per_atom": 24.42, "magnetic_order": "none", "formation_energy_with_spin_orbit_eV_per_atom": -0.55, "band_gap_with_spin_orbit_eV": 0.0, "states_at_fermi_level_with_spin_orbit_per_eV_per_atom": 0.87, "dimensions_of_bonding": 3, "is_polar": false, "nearest_neighbours_Å": {"Sc–Bi": 3.0, "Zr–Zr": 3.03}, "neighbours": {"Sc": "5 Bi (1 at 3.00 and 4 at 3.06 Å) and 4 Zr at 3.45 Å", "Zr": "4 Zr at 3.03 Å, 4 Bi at 3.12 Å and 4 Sc at 3.45 Å [cuboctahedron]", "Bi": "5 Sc (1 at 3.00 and 4 at 3.06 Å) and 4 Zr at 3.12 Å"}, "shortest_distances_of_other_pairs_Å": {"Sc–Sc": 3.97}, "lowest_mixture_of_other_formulas": [{"formula": "ScZr2Bi", "space_group": "Cmcm", "share_of_atoms": 0.667, "formation_energy_eV_per_atom": -0.455, "structure_is_from": "Alexandria"}, {"formula": "ScBi", "space_group": "P6_3/mmc", "share_of_atoms": 0.333, "formation_energy_eV_per_atom": -0.85, "structure_is_from": "our own calculations"}], "energy_above_that_mixture_meV_per_atom": 4}, "structure": {"origin_choice": 2, "cell": {"a": 4.286, "c": 7.978}, "sites": [["Sc", "2c", 0.25, 0.25, 0.3391], ["Zr", "2a", 0.75, 0.25, 0], ["Bi", "2c", 0.25, 0.25, 0.7157]], "relaxed_in": "r²SCAN", "before_relaxation": {"source": "a calculated one from the Alexandria database", "space_group": "P4/nmm", "origin_choice": 2, "cell": {"a": 4.314, "c": 7.964}, "sites": [["Sc", "2c", 0.25, 0.25, 0.3345], ["Zr", "2a", 0.75, 0.25, 0], ["Bi", "2c", 0.25, 0.25, 0.714]]}}, "notes_on_the_results": {"notes": ["The formation energy is relative to hcp Sc (ferromagnetic in r²SCAN, unlike the real metal; the moments lower that metal by about 40 meV per Sc atom), ω-Zr (lower in r²SCAN than its usual form) and rhombohedral Bi.", "Another structure of this formula, one from OQMD in space group I4/mmm, lies 10 meV per atom above the crystal.", "No lower state came from starting with parallel or opposed spins. The first, coarse run had moments, which died in the relaxation."]}, "run_times": {"relaxation_and_ground_state": ["The learned potential PET-MAD, first guess at the structure, which DFT may not use (6 atoms): 16 s on 4 vCPUs (AMD EPYC).", "r²SCAN single point, 11 runs: from 8 s (6 atoms, 64 k-points, spin-polarised) to 28 s (12 atoms, 128 k-points, spin-polarised, light settings) on 4 vCPUs (AMD EPYC), summing to 2.8 min.", "r²SCAN single point (12 atoms, 96 k-points, spin-polarised, light settings): 13 s on 16 vCPUs (AMD EPYC).", "r²SCAN relaxation, 2 runs (6 atoms, 294 k-points, spin-polarised): 9 s (6 steps) and 12 s (5 steps) on 16 vCPUs (AMD EPYC).", "r²SCAN single point with band energies (6 atoms, 294 k-points, bands at 160 k-points): 12 s on 4 vCPUs (AMD EPYC).", "r²SCAN single point with density of states (6 atoms, 128 k-points, 1,024-point k-mesh for the density of states): 15 s on 4 vCPUs (AMD EPYC).", "r²SCAN+SOC single point with density of states (6 atoms, 128 k-points, 1,024-point k-mesh for the density of states): 13 s on 16 vCPUs (AMD EPYC).", "Together these used 26 vCPU-minutes."]}}